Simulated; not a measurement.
{"formula": "Ag2Ru2O7", "space_group": "C2/m", "property": "refractive index and optical absorption", "method": {"name": "r²SCAN by independent particles, moved to HSE06's gap, without excitons, local fields, phonons or spin–orbit coupling", "program": "dft", "known_error": "We have no test on magnets, and in our tests on 54 other crystals with direct gaps over 1.2 eV, it missed the refractive index measured below the gap by 3% on average."}, "notes": ["The onsets share the error of HSE06's gap. In our one test on a magnet of a 4d or 5d metal HSE06's gap was about 2 eV wider than the measured one, and in 44 magnetic insulators of 3d metals it missed by 0.7 eV on average.", "The remaining notes are on the crystal's structure and ground state.", "r²SCAN can choose the wrong magnetic order, or give one to a crystal that really has none."], "caution": "Some of these results are doubtful; see the notes after them.", "structure": {"cell": {"a": 6.342, "b": 9.671, "c": 5.59, "beta": 99.81}, "sites": [["Ag", "4g", 0, 0.3124, 0], ["Ru", "4i", 0.2581, 0, 0.3872], ["O", "2c", 0, 0, 0.5], ["O", "4i", 0.4268, 0, 0.6894], ["O", "8j", 0.2261, 0.1532, 0.2147]], "relaxed_in": "r²SCAN", "starting_structure": "a calculated one from the Alexandria database"}, "values": {"refractive_index_at_long_wavelengths": 3.08, "electronic_permittivity": 9.5, "refractive_index_at_589_nm": 3.62, "refractive_index_at_589_nm_by_polarisation": {"nearly perpendicular to the ab plane": 3.25, "along b": 3.07, "at 3° from a": 4.44}, "birefringence_at_long_wavelengths": 0.69, "birefringence_at_589_nm": 1.373, "abbe_number": null, "onset_of_direct_absorption_at_1_per_μm_eV": 1.55, "onset_above_band_gap_eV": 0.04, "onset_of_direct_absorption_at_10_per_μm_eV": 1.66, "direct_absorption_at_589_nm_per_μm": 39, "efficiency_of_an_ideal_solar_cell_0.5_μm_thick_by_direct_absorption_percent": 30.3}, "ground_state": {"method": "r²SCAN", "program": "dft", "energy_above_hull_meV_per_atom": 40, "magnetic_order": "antiferromagnetic"}, "notes_on_the_results": {"notes": ["Every transition is moved up by 1.12 eV, which makes the least direct gap 1.54 eV, as in HSE06. The band gap in HSE06 is 1.51 eV, and without phonons nothing is absorbed between the two.", "The transition across r²SCAN's least direct gap is forbidden or nearly so: its Kane energy 2|p|²/m is under 0.01 eV. The first transition at that point whose mean Kane energy is 1 eV or more lies 2.87 eV higher.", "The polarisations' onsets lie close together: their spread, from where one reaches 1 per μm to where all do, is 0.06 eV.", "Up to 9 eV, the mean ε₂, smoothed, has peaks of 14 at 2.2 eV, 7.1 at 4.9 eV and 5.4 at 6.7 eV.", "Light of 589 nm lies above the direct gap, so the index there is the real part of a complex one, which we haven't tested and which can change fast with the wavelength. The mean index doesn't rise from 656 nm to 486, where it is 3.97 and 1.86, so it has no Abbe number.", "Sunlight (AM1.5G) offers 28.8 mA/cm² above the band gap of 1.51 eV, of which a film 500 nm thick on a mirror, with no reflection at its front, absorbs 27.2. With only the radiative loss of a perfect absorber with that gap, a film's efficiency would be 30.3%. That is as uncertain as the absorption near the edge.", "The shift exceeds the gap that it corrects, so the strength of the absorption near the edge is uncertain. Where that absorption is strong, the index is uncertain too, even at long wavelengths. In a magnet one shift for all transitions is crude, and those within an ion's own shell, which colour many such crystals, are missing.", "HSE06 can hold up moments and open a false gap in a compound of a 4d or 5d metal that is really a metal, as many ruthenates and molybdates are.", "The remaining notes are on the crystal's structure and ground state.", "The crystal lies 40 meV per atom above another structure of this formula, one built by analogy with a form of Ag₂Ir₂O₇, in space group Fd-3m.", "Without a U, the gap in r²SCAN of a compound with moments on an open d shell can be several times too narrow.", "The ground state leaves out spin–orbit coupling, which is strong on Ru, and can change or remove the moments, and with them the order and any gap."]}, "run_times": {"this_property": ["HSE06 single point with band energies (22 atoms, 30 k-points, bands at 8 k-points, spin-polarised): 92 s on 16 vCPUs (AMD EPYC).", "r²SCAN single point with independent-particle optics, 2 runs (22 atoms, 120 k-points, spin-polarised): 33 s (1 k-point for the optics, 46 empty bands) and 18 min (91 empty bands) on 16 vCPUs (AMD EPYC).", "Together these used 5.4 vCPU-hours."]}}